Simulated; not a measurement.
{"material": "amorphous Ge₂₇Se₄₈S₂₅", "family": "selector and phase-change alloys", "design": {"base": "Se", "second": "Ge", "second_percent": 27, "third": "S", "third_percent": 25, "fourth": null, "fourth_percent": 0}, "nominal_atomic_percent": {"Ge": 27.0, "S": 25.0, "Se": 48.0}, "method": "One cell of this glass, which learned potentials quenched from the melt and DFT then relaxed. One cell's values scatter about the glass's. The melts were cooled under a load, which was chosen to bring six trial glasses near their measured densities. So fast a quench leaves more disorder than a real glass has, and the composition may really crystallise or unmix. VASP then calculated the cells in r²SCAN+rVV10 at one k-point, without spin. A cell counts as relaxed if no force is over 0.15 eV/Å. A learned potential proposes how the ions follow a strain or a field, and directions in which it slides are pinned. That can leave one cell's modulus a fifth too high. The moduli are Voigt's averages, an upper bound. Neighbours are counted within 0.4 Å of the sum of their covalent radii but not across four-membered rings, and their means are over the atoms. The mean bond length averages each kind of bond's median. The formation energy is from the elements' crystals and molecules, whose runs had their own cutoff and k-meshes, with no correction. The electrons' responses are plain r²SCAN's. The spectrum is of independent electrons on a finer mesh, with the empty bands raised by HSE06's shift. Tauc's line is fitted where α is 100,000 to 400,000 per cm. The index is at 1550 nm, from that spectrum alone. The index leaves out the defects' absorption, below the Tauc gap or under 0.25 eV in r²SCAN. A nearly gapless cell's index can be a fifth from the others'.", "check_against_measurements": {"summary": "Against measurements on chalcogenide films and glasses, this method's mean error, and its root-mean-square error in a change, were: density 3% low and 4% (32 cases, and 1 with no value); Young's modulus 14% low and 20% (32 cases); index 7% high and 11% (18 cases); dielectric constant κ 4% high and 24% (8 cases, and 2 with no value); Tauc gap 22% low and 29% (27 cases). Over amorphous materials of all sorts, they were 1% high and 2% for 50 bond lengths, and 1% high and 13% for 53 coordination numbers. Between like materials the Tauc gap did no better than predicting no change. There were too few cases to judge dielectric constant κ. No formation energy or thermal conductivity was compared.", "properties": {"density": {"bar": "met", "least_change_taken_as_resolved": "10%"}, "Young's modulus": {"bar": "missed, with an error in a change of 20%, against a bar of 13% and 44% for predicting no change", "least_change_taken_as_resolved": "22%"}, "refractive index": {"bar": "missed, with an error in a change of 11%, against a bar of 3.5% and 22% for predicting no change", "least_change_taken_as_resolved": "13%"}, "mean bond length": {"bar": "missed, with an error in a change of 2.7% among films, against a bar of 2% and 22% for predicting no change", "least_change_taken_as_resolved": "4%"}, "mean coordination number": {"bar": "missed, with an error in a change of 13% (15% among films), against a bar of 10% and 69% for predicting no change", "least_change_taken_as_resolved": "17%"}}, "failed": {"Tauc gap, between like materials": "an error in a change of 29%, against a bar of 9% and 24% for predicting no change"}}, "atoms_in_the_cell": {"Ge": 27, "S": 25, "Se": 48}, "density_g_per_cm3": 3.593, "youngs_modulus_gpa": 11.806, "mean_coordination": 2.54, "mean_bond_length_angstrom": 2.32, "formation_energy_ev_per_atom": -0.186, "bulk_modulus_gpa": 10.12, "shear_modulus_gpa": 4.521, "failures": [], "structure_from_the_learned_potential": {"cubic_cell_side_angstrom": 14.526, "positions_angstrom": {"Ge": [[5.127, 8.905, 4.081], [10.184, 4.838, 1.995], [14.141, 7.05, 8.248], [10.627, 0.36, 10.243], [14.125, 12.38, 0.948], [13.988, 14.458, 6.208], [5.638, 12.787, 11.477], [10.872, 14.414, 4.256], [7.165, 3.412, 1.952], [12.455, 7.083, 3.783], [5.594, 11.733, 4.528], [8.128, 12.97, 6.195], [4.134, 1.655, 1.654], [0.043, 10.944, 9.022], [14.445, 4.855, 11.255], [1.35, 0.132, 3.239], [12.378, 2.722, 10.789], [2.227, 13.56, 10.201], [3.987, 1.404, 11.978], [5.185, 4.368, 10.414], [10.492, 12.664, 1.756], [5.491, 5.976, 3.526], [6.335, 6.866, 11.477], [8.885, 12.537, 9.575], [13.628, 9.135, 2.088], [3.401, 7.661, 13.424], [1.213, 9.614, 13.9]], "S": [[12.46, 8.117, 9.3], [11.044, 1.505, 12.111], [0.078, 11.023, 2.67], [12.47, 13.087, 7.163], [10.129, 0.301, 2.168], [0.013, 2.612, 11.248], [5.096, 10.077, 5.972], [10.47, 3.206, 0.513], [5.99, 1.772, 2.914], [2.047, 8.76, 12.019], [6.127, 13.473, 7.132], [0.06, 7.657, 3.49], [0.108, 12.854, 10.163], [7.262, 11.472, 10.686], [3.672, 7.246, 3.869], [10.851, 12.71, 10.661], [3.338, 3.165, 10.752], [6.545, 4.72, 12.137], [11.5, 8.802, 2.733], [7.803, 11.914, 4.279], [2.174, 0.174, 12.161], [10.79, 8.155, 12.763], [12.997, 5.647, 6.906], [4.692, 6.506, 9.99], [5.509, 5.871, 6.783]], "Se": [[4.906, 13.849, 5.299], [2.732, 8.691, 0.924], [0.917, 8.495, 6.839], [13.335, 9.639, 10.614], [4.779, 10.718, 2.574], [5.848, 0.529, 10.832], [9.082, 6.636, 0.943], [11.98, 12.083, 0.003], [2.066, 9.814, 8.416], [7.156, 13.422, 0.292], [12.411, 4.973, 2.729], [5.696, 8.256, 13.265], [8.605, 11.548, 0.777], [5.131, 1.857, 14.032], [3.389, 13.989, 2.189], [8.975, 9.225, 12.062], [8.36, 2.791, 14.483], [12.692, 1.374, 4.817], [2.409, 3.239, 2.048], [0.73, 1.355, 7.725], [1.039, 13.142, 5.011], [7.571, 6.326, 7.1], [9.189, 11.351, 7.565], [12.095, 5.064, 10.88], [1.731, 2.319, 4.1], [8.697, 4.034, 3.649], [7.137, 7.668, 3.829], [11.278, 12.104, 3.954], [3.734, 11.753, 10.453], [0.54, 5.603, 13.445], [8.239, 4.412, 8.552], [2.862, 5.323, 13.436], [11.845, 1.705, 8.728], [8.198, 7.826, 10.348], [5.421, 4.299, 5.216], [1.197, 11.968, 13.77], [11.563, 7.061, 5.985], [8.465, 0.313, 9.293], [13.4, 11.108, 6.923], [14.135, 0.12, 1.614], [5.365, 12.341, 13.818], [6.294, 3.226, 8.63], [5.615, 5.114, 1.342], [13.601, 8.696, 14.322], [9.295, 0.484, 5.909], [1.198, 5.796, 9.477], [10.179, 6.178, 13.421], [2.699, 0.172, 8.143]]}}, "structure_relaxed_by_dft": {"cubic_cell_side_angstrom": 14.468, "positions_angstrom": {"Ge": [[5.075, 8.836, 4.056], [10.114, 4.888, 1.976], [14.113, 7.064, 8.294], [10.542, 0.334, 10.244], [14.125, 12.292, 0.903], [13.93, 14.384, 6.182], [5.529, 12.677, 11.408], [10.845, 14.38, 4.196], [7.154, 3.344, 1.935], [12.396, 7.087, 3.785], [5.546, 11.683, 4.491], [8.1, 12.938, 6.127], [4.141, 1.584, 1.636], [0.005, 10.962, 8.966], [14.392, 4.883, 11.272], [1.356, 0.075, 3.246], [12.314, 2.726, 10.791], [2.135, 13.534, 10.211], [3.912, 1.397, 11.936], [5.214, 4.35, 10.393], [10.478, 12.615, 1.704], [5.439, 5.879, 3.501], [6.402, 6.861, 11.442], [8.769, 12.476, 9.503], [13.615, 9.066, 2.042], [3.494, 7.568, 13.375], [1.247, 9.505, 13.795]], "S": [[12.447, 8.087, 9.405], [10.989, 1.473, 12.107], [0.164, 10.939, 2.623], [12.381, 13.048, 7.137], [10.088, 0.309, 2.103], [0.016, 2.641, 11.247], [5.082, 10.021, 5.948], [10.442, 3.298, 0.449], [6.001, 1.678, 2.895], [2.112, 8.612, 11.945], [6.094, 13.399, 7.09], [0.082, 7.599, 3.478], [0.0, 12.9, 10.089], [6.994, 11.378, 10.314], [3.627, 7.158, 3.862], [10.658, 12.611, 10.718], [3.328, 3.164, 10.679], [6.586, 4.716, 12.114], [11.467, 8.783, 2.647], [7.763, 11.88, 4.21], [2.082, 0.204, 12.175], [10.668, 8.405, 12.832], [12.939, 5.692, 6.932], [4.748, 6.502, 9.954], [5.514, 5.829, 6.752]], "Se": [[4.858, 13.799, 5.279], [2.724, 8.566, 0.918], [0.874, 8.522, 6.847], [13.345, 9.68, 10.641], [4.726, 10.649, 2.538], [5.667, 0.45, 10.676], [8.945, 6.692, 1.002], [11.971, 12.012, 14.433], [2.063, 9.9, 8.384], [7.147, 13.356, 0.292], [12.34, 4.971, 2.74], [5.767, 8.27, 13.229], [8.635, 11.478, 0.671], [5.144, 1.775, 13.948], [3.384, 13.857, 2.176], [8.879, 9.393, 11.916], [8.349, 2.755, 14.403], [12.678, 1.379, 4.766], [2.42, 3.174, 2.042], [0.718, 1.352, 7.697], [1.055, 13.035, 5.045], [7.594, 6.242, 6.977], [9.189, 11.323, 7.489], [12.034, 5.076, 10.891], [1.786, 2.25, 4.104], [8.666, 4.007, 3.627], [7.083, 7.588, 3.773], [11.274, 12.069, 3.904], [3.496, 11.636, 10.648], [0.646, 5.53, 13.479], [8.252, 4.488, 8.637], [2.952, 5.231, 13.369], [11.788, 1.678, 8.733], [8.228, 7.861, 10.28], [5.354, 4.225, 5.205], [1.23, 11.855, 13.637], [11.55, 7.15, 6.007], [8.407, 0.32, 9.239], [13.261, 11.038, 6.9], [14.115, 0.082, 1.589], [5.369, 12.254, 13.764], [6.372, 3.188, 8.66], [5.565, 5.011, 1.317], [13.558, 8.62, 14.215], [9.28, 0.511, 5.862], [1.234, 5.818, 9.512], [10.096, 6.398, 13.405], [2.682, 0.179, 8.151]]}}, "run_times": ["melt and quench on a learned NEP in LAMMPS, and an anneal on PET-MAD-S 1.6, 6 runs (100 atoms): 729 to 767 s each on 4 vCPUs (Intel Xeon).", "r²SCAN+rVV10 relaxation in VASP, 6 runs (100 atoms): 527 to 2,595 s each on 16 vCPUs (AMD EPYC, Intel Xeon).", "r²SCAN response to a field in VASP, 4 runs (100 atoms): 2,107 to 4,381 s each on 16 vCPUs (AMD EPYC, Intel Xeon).", "r²SCAN+rVV10 force constants in VASP, 4 runs (100 atoms): 583 to 1,282 s each on 16 vCPUs (AMD EPYC, Intel Xeon).", "r²SCAN+rVV10 elastic constants in VASP, 6 runs (100 atoms): 1,134 to 1,861 s each on 16 vCPUs (AMD EPYC).", "HSE06 levels in VASP, 4 runs (100 atoms): 158 to 220 s each on 16 vCPUs (AMD EPYC, Intel Xeon).", "r²SCAN optical spectrum in VASP, 4 runs (100 atoms): 416 to 728 s each on 16 vCPUs (AMD EPYC, Intel Xeon)."]}